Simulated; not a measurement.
{"formula": "Au10ZnIn6", "space_group": "C2/m", "property": "electric field gradients and quadrupole couplings", "method": {"name": "r²SCAN", "program": "dft", "known_error": "These runs use's own PAW data, which differ from the ground state's."}, "notes": ["The gradients are for atoms at rest. Vzz is the tensor's principal value of largest size. A coupling is the size of eQVzz/h, for the isotope's tabulated quadrupole moment Q (Stone, IAEA, INDC(NDS)-0833, 2021). A site's number counts its element's sites in the structure's order.", "Spin–orbit coupling is left out, which can move the gradients at and beside Au and In. In our tests it moved some heavy elements' by next to nothing, and Bi's in Bi₂Se₃ by over half.", "At Zn, In1 and In2, a coarser mesh of k-points may change the gradient by up to a quarter, or by 0.04 × 10²¹ V/m² where it is small."], "structure": {"cell": {"a": 7.57, "b": 13.472, "c": 6.933, "beta": 102.15}, "sites": [["Au", "4g", 0, 0.3206, 0], ["Au", "4h", 0, 0.3768, 0.5], ["Au", "4i", 0.2222, 0, 0.7667], ["Au", "8j", 0.1283, 0.1062, 0.3659], ["Zn", "2a", 0, 0, 0], ["In", "4i", 0.3813, 0, 0.1711], ["In", "8j", 0.1865, 0.2214, 0.7394]], "relaxed_in": "r²SCAN", "starting_structure": "a calculated one from the Alexandria database"}, "values": {"sites": {"Au1": {"Vzz_1e21_V_per_m2": -11.3, "asymmetry": 0.31, "Vzz_axis": "at 16° to its shortest bond (to In)", "isotope": "197Au", "quadrupole_coupling_size_MHz": 149, "highest_NQR_line_MHz": 75.7}, "Au2": {"Vzz_1e21_V_per_m2": -24.2, "asymmetry": 0.03, "Vzz_axis": "towards a neighbouring Au", "isotope": "197Au", "quadrupole_coupling_size_MHz": 320, "highest_NQR_line_MHz": 160}, "Au3": {"Vzz_1e21_V_per_m2": -6.21, "asymmetry": 0.19, "Vzz_axis": "at 86° to its shortest bond (to Zn)", "isotope": "197Au", "quadrupole_coupling_size_MHz": 82.1, "highest_NQR_line_MHz": 41.3}, "Au4": {"Vzz_1e21_V_per_m2": -13.3, "asymmetry": 0.33, "Vzz_axis": "towards a neighbouring Au", "isotope": "197Au", "quadrupole_coupling_size_MHz": 176, "highest_NQR_line_MHz": 89.8}, "Zn": {"Vzz_1e21_V_per_m2": 8.27, "asymmetry": 0.76, "isotope": "67Zn", "quadrupole_coupling_size_MHz": 24.4, "highest_NQR_line_MHz": 6.71}, "In1": {"Vzz_1e21_V_per_m2": -7.66, "asymmetry": 0.63, "isotope": "115In", "quadrupole_coupling_size_MHz": 143, "highest_NQR_line_MHz": 23.0}, "In2": {"Vzz_1e21_V_per_m2": 9.07, "asymmetry": 0.28, "isotope": "115In", "quadrupole_coupling_size_MHz": 169, "highest_NQR_line_MHz": 28.0}}}, "ground_state": {"method": "r²SCAN", "program": "dft", "energy_above_hull_meV_per_atom": 71, "magnetic_order": "none"}, "notes_on_the_results": {"notes": ["By Löwdin's projections in the DFT code, Au1's d orbitals hold 9.67 electrons, and dxy + dx²−y² − (dxz + dyz)/2 − dz² is +0.03, with z along the axis of Vzz; Au2's d orbitals hold 9.69 electrons, and dxy + dx²−y² − (dxz + dyz)/2 − dz² is +0.03, with z along the axis of Vzz; Au4's d orbitals hold 9.71 electrons, and dxy + dx²−y² − (dxz + dyz)/2 − dz² is +0.02, with z along the axis of Vzz. These counts move charge from anions to cations, so they compare only between sites with like neighbours, and to about 0.03 electron. A positive imbalance makes Vzz more positive, but uneven p orbitals, which aren't counted, often outweigh it.", "The gradient at Au1, Au2, Au3 and Au4 is less sure than the known error says. Those of linear gold(I) were 11 to 38% too small, and those of square-planar gold(III) up to 1.9 mm/s off, most of all where the measured one is near zero."]}, "run_times": {"this_property": ["r²SCAN single point with electric field gradients (17 atoms, 600 k-points): 50 s on 16 vCPUs (Intel Xeon).", "r²SCAN single point with electric field gradients on a coarser k-mesh as a check (17 atoms, 288 k-points): 76 s on 4 vCPUs (Intel Xeon).", "r²SCAN single point (17 atoms, 288 k-points): 22 s on 16 vCPUs (AMD EPYC).", "Together these used 24 vCPU-minutes."]}}